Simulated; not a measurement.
{"step": "CHCN* → CH* + CN*", "face": "Mo(110)", "about": "Part of a network of reactions for the thermal atomic layer deposition of Mo on itself. The slab was cut from the crystal at rev-vdW-DF2's lattice (a = 3.149 Å), and is 6.7 Å thick, with its lowest 50% of atoms held. In rev-vdW-DF2's tests of this slab with Cl, CO and an adatom, a finer k-mesh than the energies' moved an energy of adsorption by up to 0.03 eV (1.5%), a wider cell (where the site was the same) by 0.02 eV (0.8%), and more held layers by 0.02 eV (0.9%), where the percentages are of those energies' mean size. ", "method": "Plane-wave PAW DFT in our DFT code. rev-vdW-DF2 made the structures and vibrations, from starts that learned potentials proposed, and r²SCAN+rVV10, optB88-vdW and RPBE are single points on those structures. optB88-vdW is close kin to rev-vdW-DF2, so their agreement shows little, and RPBE has no dispersion, so it binds large fragments too weakly. A star marks what is adsorbed. Each fragment is alone in its cell on a clean face, where a film that grows is crowded and rough. Energies are electronic, with no zero-point energy unless they say so. The slab is Mo64, with its lowest 32 atoms held, in a cell of 1.12 nm² by 22.5 Å, with a dipole correction. Its k-mesh is 2×2 shifted for structures and 3×3 for energies, which are extrapolated from a Gaussian smearing of 0.2 eV. Each energy had a search for lower electronic states. rev-vdW-DF2's also tested for a magnet, and the other methods have spin only where it found one. Wavenumbers are with the slab held still, so by the reduced mass the stretch of a bond to one of its atoms is too low, by up to about half where that atom is much the lighter. Reactants and products are each at their lowest found, and apart, from runs that aren't among those timed here. Atoms count as bonded within 1.22 times the sum of their covalent radii plus 0.1 Å, and hollows of different stacking aren't told apart.", "search": "The learned potential PET-MAD began 18 scans and 40 guesses with the bonds half made, and refined the lowest, which it also tried at 24 other places. Another learned potential climbed from 32 copies of the lowest tops. DFT tried 2 of the lowest paths, and a lower one may exist. Moves between sites and conformers are taken to be faster than the step. One calculator jumped between all these structures, which is the likely cause of any warning on its trajectory's energy.", "known_errors": ["Against 15 barriers of small molecules on Ru, Rh, Ir and NiAl, derived from measurements (three are those of functionals that match molecular beams, one of them RPBE), the mean absolute error was 0.41 eV (46% of the mean size) in rev-vdW-DF2, 0.50 (55%) in r²SCAN+rVV10, 0.35 (39%) in optB88-vdW and 0.16 (18%) in RPBE. On average rev-vdW-DF2 put the 7 from the gas 0.56 eV (77%) too low, the 5 splittings on the surface 0.29 eV (31%) too low and the 3 recombinations 0.28 eV (22%) too high. In rev-vdW-DF2, 29 differences between them of over 0.2 eV (0.87 on average) were 58% off, and 86% had the right sign. So rev-vdW-DF2 missed our pass mark (0.2 eV and 25%, with differences under 50% off and 85% right in sign). RPBE met it. Trends between faces are barely tested. No measured case had a halogen, a precursor or a large ligand, or was on Mo or a silicide.", "A random 162 steps were searched again on PET-MAD alone, about three times as hard and from another seed. In rev-vdW-DF2 its top was over 0.1 eV lower (about 14% of a typical barrier) in 24, and that much higher in 11. Only 10 of the lower ones were converged saddles that lead to the products, and those were at most 0.5 eV lower.", "As a test of the program alone, VASP made r²SCAN+rVV10 single points on the same structures for 1099 steps of smaller fragments without spin. Its barriers differed from our DFT code's by a mean 0.004 eV (0.6% of their mean size), and by at most 0.03."], "outcome": "The top is a saddle that was converged on DFT's forces, with a negative curvature along its mode. DFT relaxations from its two sides gave the structures before and after it. Those could stop at 0.05 eV/Å, so either may be a shelf and no true minimum.", "top_above_the_reactants_eV": {"rev-vdW-DF2": 0.45, "r²SCAN+rVV10": 0.45, "optB88-vdW": 0.43, "RPBE": 0.44, "range": "0.02 eV, 5% of their mean size (0.02 eV without RPBE)"}, "reaction_energy_eV": {"rev-vdW-DF2": -0.94, "r²SCAN+rVV10": -1.07, "optB88-vdW": -0.98, "RPBE": -0.98, "range": "0.13 eV, 13% of their mean size (0.13 eV without RPBE)", "signs": "agree"}, "rates": {"about": "By transition-state theory, at kT/h over the highest in free energy of the top and the two sides, with no tunnelling, diffusion or count of equivalent paths. Where two fragments meet, a constant is per site, and is to be multiplied by both coverages. The adsorbate's atoms vibrate harmonically on a rigid slab, with imaginary modes and those under 50 cm⁻¹ raised to that, which understates the entropy of what is loosely bound.", "°C": [200, 300, 400], "forward": {"rev-vdW-DF2_zero_point_change_to_the_top_eV": -0.05, "rev-vdW-DF2_prefactor_over_the_top_at_300_°C_per_s": "1.2e+13", "log10_rate_constant_per_s": {"rev-vdW-DF2": [8.8, 9.6, 10.2], "r²SCAN+rVV10": [8.8, 9.6, 10.2], "optB88-vdW": [9.0, 9.8, 10.3], "RPBE": [8.9, 9.7, 10.3], "range": [0.2, 0.2, 0.1], "range_without_RPBE": [0.2, 0.2, 0.1]}}, "backward": {"rev-vdW-DF2_zero_point_change_to_the_top_eV": -0.02, "rev-vdW-DF2_prefactor_over_the_top_at_300_°C_per_s": "9.2e+12", "log10_rate_constant_per_s": {"rev-vdW-DF2": [-1.6, 0.9, 2.8], "r²SCAN+rVV10": [-3.1, -0.2, 1.7], "optB88-vdW": [-1.9, 0.7, 2.6], "RPBE": [-2.0, 0.7, 2.5], "range": [1.5, 1.1, 1.1], "range_without_RPBE": [1.5, 1.1, 1.1]}}}, "in_rev-vdW-DF2": {"apart": {"CHCN*": "C to 3 Mo (×2); N to 3 Mo", "CH*": "C to 4 Mo", "CN*": "C to 3 Mo; N to 3 Mo"}, "along_the_path": {"before": {"eV_against_the_top_on_the_structures_mesh": -0.49, "parting_C1–C3_Å": 1.45, "bonded": "C to 3 Mo (×2); N to 3 Mo"}, "top": {"eV_against_the_top_on_the_structures_mesh": 0.0, "parting_C1–C3_Å": 1.97, "bonded": "C to 3 Mo (×2); N to 3 Mo"}, "after": {"eV_against_the_top_on_the_structures_mesh": -0.95, "parting_C1–C3_Å": 2.96, "bonded": "C to 3 Mo (×2); N to 3 Mo"}}, "at_the_top": {"bonds_to_the_slab_Å": {"C1–Mo(s)": [2.07, 2.19, 2.29], "C3–Mo(s)": [2.06, 2.23, 2.24], "N4–Mo(s)": [2.12, 2.22, 2.27]}, "own_bonds_Å": {"C1–H2": 1.1, "C3–N4": 1.31}, "bader_charge_e": -1.93, "bader_charges_e": {"C1": -0.79, "H2": 0.08, "C3": 0.05, "N4": -1.27}, "work_function_eV": {"clean": 4.84, "with_it": 4.78}, "d_band_centre_of_the_bonded_atoms_when_clean_eV": -0.21, "largest_move_of_a_slab_atom_Å": 0.16, "wavenumbers_cm-1": "343i 197 322 340 368 416 464 527 667 843 1279 3014", "structure_Å": "C1 0.00 0.00 1.45; H2 -0.02 -0.05 2.54; C3 0.19 1.96 1.35; N4 -0.87 2.71 1.42; Mo(s) -1.38 1.02 0.08; Mo(s) -0.32 -1.51 0.07; Mo(s) 1.56 1.03 0.12; Mo(s) 0.61 3.69 0.01; Mo(s) -2.21 3.67 0.08"}}, "run_times": ["a search for a fragment's poses with the learned potential PET-MAD (68 atoms): 110 s on 16 vCPUs (AMD EPYC).", "a search for a step's saddles with the learned potential PET-MAD (68 atoms): 276 s on 16 vCPUs (AMD EPYC).", "rev-vdW-DF2 search for a saddle and its ends in our DFT code, with the learned potential PET-MAD choosing the steps, 2 runs (68 atoms): 304 to 329 s each on 16 vCPUs (AMD EPYC).", "rev-vdW-DF2 relaxation of a slab in our DFT code (64 atoms): 29 s on 16 vCPUs (AMD EPYC).", "rev-vdW-DF2 single point on a slab in our DFT code, with a search for lower electronic states, 3 runs (64 to 68 atoms): 19 to 302 s each on 16 vCPUs (AMD EPYC).", "r²SCAN+rVV10 single point on a slab in our DFT code, with a search for lower electronic states, 2 runs (64 to 68 atoms): 123 to 128 s each on 16 vCPUs (AMD EPYC).", "optB88-vdW single point on a slab in our DFT code, with a search for lower electronic states, 2 runs (64 to 68 atoms): 37 to 47 s each on 16 vCPUs (AMD EPYC).", "RPBE single point on a slab in our DFT code, with a search for lower electronic states, 2 runs (64 to 68 atoms): 32 to 38 s each on 16 vCPUs (AMD EPYC).", "searches for saddles and their ends with a learned potential, and not DFT (68 atoms): 19 s on one shared H100.", "rev-vdW-DF2 force constants of an adsorbate by finite differences in our DFT code (68 atoms): 398 s on 16 vCPUs (AMD EPYC)."]}